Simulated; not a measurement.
{"fragment": "CH2C(CH)NC(CH3)NC(CH2)CH2", "formula": "C8H10N2", "face": "δ-Ni₂Si(100)", "about": "Part of a network of reactions for the thermal atomic layer deposition of Ni2Si on itself. The slab was cut from the crystal at rev-vdW-DF2's lattice (a = 5.016, b = 3.715, c = 7.040 Å), and is 6.9 Å thick, with its lowest 44% of atoms held and Ni outermost. In rev-vdW-DF2 it had the lowest surface energy, by only 1 to 3%, of 57 endings of 9 low-index faces that aren't polar, each in its smallest cell, at chemical potentials midway between those of the film's equilibria with its two neighbouring solids. In rev-vdW-DF2's tests of this slab with Cl, CO and an adatom, a finer k-mesh than the energies' moved an energy of adsorption by up to 0.007 eV (0.5%), a wider cell (where the site was the same) by 0.009 eV (0.7%), and more held layers by 0.07 eV (5.0%), where the percentages are of those energies' mean size. The film is taken to be this form of the crystal, though it may grow in another, or be amorphous.", "method": "Plane-wave PAW DFT. rev-vdW-DF2 made the structures and vibrations, from starts that learned potentials proposed, and r²SCAN+rVV10, optB88-vdW and RPBE are single points on those structures. optB88-vdW is close kin to rev-vdW-DF2, so their agreement shows little, and RPBE has no dispersion, so it binds large fragments too weakly. A star marks what is adsorbed. Each fragment is alone in its cell on a clean face, where a film that grows is crowded and rough. Energies are electronic, with no zero-point energy unless they say so. The slab is Ni72Si36, with its lowest 48 atoms held, in a cell of 1.57 nm² by 25 Å, with a dipole correction. Its k-mesh is 2×2 shifted for structures and 2×2 shifted for energies, which are extrapolated from a Gaussian smearing of 0.2 eV. Each energy had a search for lower electronic states. rev-vdW-DF2's also tested for a magnet, and the other methods have spin only where it found one. Free molecules and solids were relaxed in rev-vdW-DF2 too, in cells and meshes of their own, and each method has one cutoff for them and the slab. Atoms count as bonded within 1.22 times the sum of their covalent radii plus 0.1 Å, and hollows of different stacking aren't told apart. Wavenumbers are with the slab held still, so by the reduced mass the stretch of a bond to one of its atoms is too low, by up to about half where that atom is much the lighter.", "search": "The learned potential PET-MAD relaxed 112 starts, which were made by docking it at random sites. It then tried 96 changes to the lowest. Another learned potential relaxed 144 more starts. DFT relaxed 4 of the proposed structures.", "known_errors": ["Against 9 binding energies of H, O and small molecules on Ru, Rh and Ir, derived from measurements, the mean absolute error was 0.33 eV (29% of the mean size) in rev-vdW-DF2, 0.49 (43%) in r²SCAN+rVV10, 0.33 (29%) in optB88-vdW and 0.29 (25%) in RPBE. In rev-vdW-DF2, all of them were too strong. RPBE's error is mostly that of NH₃ and two alkanes, which it binds too weakly or not at all. In rev-vdW-DF2, 7 differences between them of over 0.2 eV (0.61 on average) were 25% off, and 100% had the right sign. So rev-vdW-DF2 missed our pass mark (0.2 eV and 25%, with differences under 50% off and 85% right in sign). Trends between faces are barely tested. No measured case had a halogen, a precursor or a large ligand, or was on Mo or a compound.", "A random 75 early fragments were searched again, about three times as hard and from another seed. In rev-vdW-DF2 that found a state over 0.1 eV lower (3% of a mean formation energy) in 6 of them, by at most 0.8 eV. The larger ones among them had had about 50 to 65 starts on PET-MAD, where later ones have 112."], "first_starts_that_became_something_else_on_PET-MAD": {"cyclo[C(CH2)CHN(C(CH2)2)C(CH3)N]*": 7, "cyclo[C(CH2)CH2CHC(CH2)NC(CH3)N]*": 1, "cyclo[C(CH2)CHC(CH3)(NC(CH2)2)N]*": 1, "cyclo[C(NC(CH3)(NC(CH)(CH2)))CH2CH2]*": 1, "others": 5}, "formation_energy_eV": {"reaction": "8 CH4(g) + 2 NH3(g) → CH2C(CH)NC(CH3)NC(CH2)CH2* + 14 H2(g)", "rev-vdW-DF2": 8.23, "r²SCAN+rVV10": 9.14, "optB88-vdW": 8.26, "RPBE": 11.78, "range": "3.55 eV, 38% of their mean size (0.91 eV without RPBE)", "signs": "agree"}, "in_rev-vdW-DF2": {"bonded": "C to 2 Ni; C to 1 Ni (×5); N to 1 Si; N to 1 Ni", "bonds_to_the_slab_Å": {"C1–Ni(s)": [1.9, 2.26], "C3–Ni(s)": [1.99], "C4–Ni(s)": [2.06], "N7–Si(s)": [1.84], "N13–Ni(s)": [1.93], "C14–Ni(s)": [2.33], "C15–Ni(s)": [2.03], "C18–Ni(s)": [2.04]}, "own_bonds_Å": {"C1–C3": 1.44, "C3–C4": 1.43, "C3–N7": 1.44, "N7–C8": 1.35, "C8–C9": 1.5, "C8–N13": 1.32, "N13–C14": 1.43, "C14–C15": 1.41, "C14–C18": 1.47}, "bader_charge_e": -1.33, "bader_charges_e": {"C1": -0.3, "C3": 0.23, "C4": -0.12, "N7": -1.41, "C8": 1.04, "C9": 0.02, "N13": -1.14, "C14": 0.28, "C15": -0.14, "C18": -0.17}, "work_function_eV": {"clean": 4.96, "with_it": 4.17}, "d_band_centre_of_the_bonded_atoms_when_clean_eV": -1.4, "largest_move_of_a_slab_atom_Å": 0.57, "poses_and_their_eV_above_it_on_the_structures_mesh": [["C to 2 Ni; C to 1 Ni (×5); N to 1 Si; N to 1 Ni", 0.0], ["C to 2 Ni; C to 1 Ni (×5); N to 1 Ni; N to 1 Si", 0.07], ["C to 1 Ni and 1 Si; C to 1 Ni (×5); N to 1 Si; N to 1 Ni", 0.22]], "structure_Å": "C1 0.00 0.00 1.28; H2 0.53 0.78 1.86; C3 0.52 -1.31 1.60; C4 1.85 -1.43 2.08; H5 2.32 -0.59 2.60; H6 2.25 -2.42 2.28; N7 -0.09 -2.53 1.13; C8 -0.97 -3.29 1.82; C9 -1.46 -2.82 3.15; H10 -2.19 -2.00 3.01; H11 -1.94 -3.63 3.71; H12 -0.63 -2.41 3.75; N13 -1.33 -4.44 1.27; C14 -2.38 -5.29 1.72; C15 -2.02 -6.61 2.09; H16 -2.78 -7.21 2.60; H17 -0.98 -6.81 2.36; C18 -3.75 -4.78 1.76; H19 -4.41 -5.40 2.39; H20 -3.80 -3.72 2.03; Ni(s) -1.27 0.80 0.11; Ni(s) 1.75 -0.84 0.11; Si(s) 0.42 -2.90 -0.60; Ni(s) -0.77 -4.87 -0.53; Ni(s) -2.09 -6.94 0.09; Ni(s) -4.90 -4.94 0.08"}, "run_times": ["a search for a fragment's poses with the learned potential PET-MAD (128 atoms): 1,225 s on 16 vCPUs (AMD EPYC).", "relaxations with a learned potential, and not DFT (128 atoms): 37 s on one shared H100.", "rev-vdW-DF2 relaxation of a slab, 5 runs (108 to 128 atoms): 70 to 473 s each on 16 vCPUs (AMD EPYC, Intel Xeon).", "rev-vdW-DF2 single point on a slab, with a search for lower electronic states, 3 runs (108 to 128 atoms): 65 to 739 s each on 16 vCPUs (AMD EPYC, Intel Xeon).", "r²SCAN+rVV10 single point on a slab, with a search for lower electronic states, 2 runs (108 to 128 atoms): 272 to 395 s each on 16 vCPUs (AMD EPYC, Intel Xeon).", "optB88-vdW single point on a slab, with a search for lower electronic states, 2 runs (108 to 128 atoms): 70 to 76 s each on 16 vCPUs (AMD EPYC).", "RPBE single point on a slab, with a search for lower electronic states, 2 runs (108 to 128 atoms): 70 to 161 s each on 16 vCPUs (AMD EPYC, Intel Xeon).", "rev-vdW-DF2 force constants of an adsorbate by finite differences in the DFT code, 4 runs (128 atoms): 878 to 1,691 s each on 16 vCPUs (AMD EPYC, Intel Xeon)."]}